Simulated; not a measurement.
{"formula": "BiOAt", "space_group": "P4/nmm", "property": "electric field gradients and quadrupole couplings", "method": {"name": "r²SCAN+rVV10", "program": "dft", "known_error": "In our tests on 74 crystals, 83 quadrupole couplings of various elements lay typically 10% from the measured ones, and within 25% four times in five, though small ones can be far off."}, "notes": ["The gradients are for atoms at rest. Vzz is the tensor's principal value of largest size. A coupling is the size of eQVzz/h, for the isotope's tabulated quadrupole moment Q (Stone, IAEA, INDC(NDS)-0833, 2021, and for Bi arXiv:2503.19488). The gradients are calculated with harder PAW data than usual, which can change the gradients at elements other than Bi by about a tenth.", "Spin–orbit coupling is left out, which can move the gradients at and beside Bi and At. In our tests it moved some heavy elements' by next to nothing, and Bi's in Bi₂Se₃ by over half.", "The remaining notes are on the crystal's structure and ground state.", "Nearly all the compounds of At from which the hull is built are copies of like elements' compounds, so a missing competing phase is likelier than usual.", "Spin–orbit coupling, left out unless a result names it, is strong in At. In our r²SCAN tests it raised four astatides' formation energies by 0.2 eV per At atom, lowered KAtF₄'s by as much, and narrowed the astatides' gaps by up to 0.9 eV.", "The ground state's two gaps alone don't show whether spin–orbit coupling has inverted the bands.", "The gap in r²SCAN+rVV10 is typically 20 to 30% too narrow, by our tests.", "With spin–orbit coupling a gap in r²SCAN+rVV10 is usually too narrow, unless the bands are inverted, so it needn't be nearer the real one than the gap without."], "values": {"sites": {"Bi": {"Vzz_1e21_V_per_m2": -9.27, "asymmetry": 0.0, "Vzz_axis": "along c", "isotope": "209Bi", "quadrupole_coupling_size_MHz": 94.6, "highest_NQR_line_MHz": 15.8}, "O": {"Vzz_1e21_V_per_m2": -1.49, "asymmetry": 0.0, "isotope": "17O", "quadrupole_coupling_size_MHz": 0.92, "highest_NQR_line_MHz": 0.276}, "At": {"Vzz_1e21_V_per_m2": 3.38, "asymmetry": 0.0}}}, "structure": {"origin_choice": 2, "cell": {"a": 4.024, "c": 9.531}, "sites": [["Bi", "2c", 0.25, 0.25, 0.1265], ["O", "2a", 0.75, 0.25, 0], ["At", "2c", 0.25, 0.25, 0.6687]], "relaxed_in": "r²SCAN+rVV10", "starting_structure": "a guess, made by putting other elements into another crystal's structure, with its cell estimated from like compounds, by learned potentials and a fit to DFT's volumes"}, "ground_state": {"method": "r²SCAN+rVV10", "program": "dft", "energy_above_hull_meV_per_atom": 0, "magnetic_order": "none"}, "notes_on_the_results": {"notes": ["By Löwdin's projections, Bi's p orbital along the axis of Vzz holds 0.65 electrons, and the two across it 0.61 each on average. These counts move charge from anions to cations, so they compare only between sites with like neighbours, and to about 0.03 electron. In our tests an imbalance of under 0.2 electron followed the gradient poorly."]}, "run_times": {"this_property": ["r²SCAN+rVV10 single point with electric field gradients (6 atoms, 256 k-points, 800 eV cutoff): 26 s on 4 vCPUs (Intel Xeon).", "r²SCAN+rVV10 single point (6 atoms, 256 k-points): 19 s on 4 vCPUs (Intel Xeon).", "Together these used 3.0 vCPU-minutes."]}}